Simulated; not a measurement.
{"formula": "Y2VO5", "space_group": "C2/c", "property": "a calculation that gave no result", "of": {"calculation": "a search for hops corrected in HSE06", "settings": {"ion": "Y", "by": "vacancy", "directions": 1}}, "method": {"name": "a search for hops corrected in HSE06, for the crystal as relaxed in r²SCAN+U (U = 1 eV on V)", "program": "dft"}, "notes": ["The remaining notes are on the crystal's structure and ground state.", "r²SCAN+U can choose the wrong magnetic order, or give one to a crystal that really has none.", "A U can give moments to a compound with one d electron that really has none, as it does the metal SrVO₃, and VO₂, whose ions really pair."], "caution": "The crystal's structure or ground state is in some doubt; see the notes after the results.", "structure": {"cell": {"a": 15.083, "b": 6.828, "c": 10.261, "beta": 121.76}, "sites": [["Y", "8f", 0.0326, 0.2396, 0.4558], ["Y", "8f", 0.1339, 0.1418, 0.8328], ["V", "8f", 0.1856, 0.4037, 0.3102], ["O", "8f", 0.0202, 0.1036, 0.903], ["O", "8f", 0.0781, 0.515, 0.1473], ["O", "8f", 0.1115, 0.191, 0.3084], ["O", "8f", 0.194, 0.1595, 0.6675], ["O", "8f", 0.2064, 0.4299, 0.9577]], "relaxed_in": "r²SCAN+U (U = 1 eV on V)", "starting_structure": "a calculated one from the Materials Project"}, "ground_state": {"method": "r²SCAN+U", "program": "dft", "energy_above_hull_meV_per_atom": 68, "magnetic_order": "ferromagnetic", "kind_of_order_is_decided_in_this_method": false}, "notes_on_the_results": {"notes": ["No barrier is given for Y by vacancies, since in the vacancy's supercell, atoms over 4.5 Å from the vacancy ended with their orbitals filled otherwise than in the perfect crystal. The search ran in the learned potential PET-OMat, in a supercell of 96 atoms that repeats every 10.3 Å, with the crystal's lattice held. The vacancy is made by removing Y³⁺, against a uniform background charge. A real vacancy may take a lower charge than that. The lattice is r²SCAN+U's, and HSE06's own could give another barrier. r²SCAN+U by the DFT code ran first, and put the saddle that seems to limit the path at 1.77 eV above one form of the vacancy, which needn't be the lowest in r²SCAN+U, with no correction for the cell's size. That isn't HSE06's value. As the potential relaxes it, without DFT, the vacancy is lowest at Y2. It is 0.15 eV higher at Y1. In HSE06, with the potential's correction for the cell's size, Y1 is the lowest, and Y2 is 0.01 eV higher. Energies are counted from the vacancy's lowest form, and the potential's values, with the same correction for the cell's size, are in brackets. Those values and all of the potential's other figures below come from structures that the potential relaxed and DFT didn't. The potential's figures are counted from its own lowest form, which it puts 0.15 eV below the one that is lowest in HSE06. The vacancy's hops calculated in HSE06 are one from Y1 to Y2, of 3.57 Å, with its saddle at 1.60 eV (1.54); one from Y1 to Y2, of 3.39 Å, at 1.63 eV (1.48). The potential's own energies, on structures that it relaxed and DFT didn't, give 1.54 eV. Taken as they stand, DFT's give a path along c at 1.63 eV, which includes −0.25 eV for the cell's size, from structures that the potential relaxed and DFT didn't. That figure fails a check, so it may be far off, and doesn't count as a value. In the supercell the potential has 1.40 eV for the saddle that limits its own easiest path, and on the same structures, with no atom moved, a second potential, MACE-MPA-0, has 1.32 eV.", "The remaining notes are on the crystal's structure and ground state.", "The magnetic order is undecided, since the lowest states are too close to rank with confidence.", "The gap depends on the order: in r²SCAN+U and on the same k-points, another state, with opposed spins and no net moment, has a gap that is 0.10 eV wider."]}, "run_times": {"this_calculation": ["HSE06 single point, 19 runs (spin-polarised): from 26 s (32 atoms, 4 k-points) to 5.4 min (95 atoms, 1 k-point, charged cell) on 16 vCPUs (AMD EPYC), summing to 77 min.", "r²SCAN+U single point (32 atoms, 4 k-points, spin-polarised): 17 s on 4 vCPUs (AMD EPYC).", "r²SCAN+U single point, 25 runs (95 atoms, 1 k-point, spin-polarised, charged cell): 29 s to 2.2 min each on 16 vCPUs, summing to 23 min.", "The learned potential PET-OMat, relaxations and nudged elastic bands for a vacancy's hops, then single points of the smaller cell in MACE-MPA-0 (95 atoms, at least 9 paths, minima and saddles relaxed again with 191 atoms): 32 min on 16 vCPUs (AMD EPYC).", "The learned potential PET-OMat, finite-difference Hessian to precondition DFT's steps, 4 runs (95 atoms): 82 to 99 s each on 4 vCPUs (AMD EPYC), summing to 6.3 min.", "Together these used 35 vCPU-hours."]}}